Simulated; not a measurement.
{"formula": "K4HgP2", "space_group": "R-3m", "property": "phonon spectrum", "method": {"name": "harmonic phonons by finite displacements in r²SCAN+rVV10", "program": "The DFT code for the forces and phonopy 4.13 for the interpolation, with our own scripts for the force constants and sums", "known_error": "In our tests of r²SCAN on insulators without moments, the highest optical frequency at Γ, without any longitudinal shift, was typically 1.3% from the measured one (91 crystals) and the entropy at 298 K 1.2% (62), with nine in ten within about 6 and 4%, but one soft polar mode was 30% too low."}, "notes": ["The force constants are from frozen waves at 4 distinct wavevectors, on a superlattice that is at least 11 Å across.", "The LO–TO splitting is from Born charges and ε∞ found by perturbation theory with r²SCAN.", "The optical frequencies at Γ are without the shift of the longitudinal modes.", "The sums over the modes are given whether or not the crystal survives to each temperature, and leave out anharmonicity and thermal expansion.", "An instability between the calculated wavevectors could be missed, as could a weak one to a uniform strain.", "The Debye temperature is that of a Debye spectrum with the same mean frequency, and can lie far from the usual one, which rests on the sound waves.", "The dispersion's lines are in the reciprocal axes of the conventional cell, and run from Γ up to the wave that doubles the primitive cell. A point with * is interpolated, which is least sure for the lowest branches, and can make a real mode imaginary. At ζ = 0 the longitudinal modes have their shift for that direction.", "Wavevectors q are in the reciprocal axes of the conventional cell.", "The values leave out spin–orbit coupling.", "The remaining notes are on the crystal's structure and ground state.", "The gap in r²SCAN+rVV10 is typically 20 to 30% too narrow, by our tests."], "values": {"has_imaginary_modes": false, "highest_frequency_cm-1": 365, "optical_frequencies_at_gamma_cm-1": [52, 52, 71, 71, 71, 81, 117, 117, 117, 121, 124, 124, 157, 157, 165, 165, 330, 335], "highest_longitudinal_frequency_at_gamma_cm-1": 365, "frequencies_at_zone_boundary_cm-1": {"q = (0, 0, 3/2)": [26, 26, 30, 30, 52, 78, 78, 81, 81, 117, 118, 119, 119, 122, 122, 156, 156, 167, 167, 339, 362], "q = (1/2, 0, 1/2)": [38, 40, 46, 59, 70, 79, 87, 91, 99, 102, 110, 113, 119, 139, 140, 155, 158, 167, 173, 328, 329], "q = (0, 1/2, 1)": [42, 43, 54, 59, 69, 72, 89, 90, 96, 103, 110, 118, 118, 127, 141, 156, 160, 169, 173, 327, 338]}, "dispersion_cm-1": {"(ζ, 0, 0)": {"ζ = 0": [0, 0, 0, 52, 52, 71, 71, 74, 81, 117, 117, 117, 121, 124, 124, 157, 157, 165, 203, 330, 335], "ζ = 3/8*": [35, 38, 46, 60, 68, 75, 84, 92, 98, 102, 113, 115, 119, 128, 135, 156, 158, 167, 183, 328, 330], "ζ = 3/4*": [36, 41, 45, 50, 63, 69, 83, 87, 97, 106, 108, 117, 120, 123, 128, 156, 162, 168, 177, 329, 346], "ζ = 9/8*": [22, 32, 40, 46, 53, 73, 77, 78, 87, 110, 118, 119, 120, 123, 124, 157, 159, 167, 173, 335, 356], "ζ = 3/2": [42, 43, 54, 59, 69, 72, 89, 90, 96, 103, 110, 118, 118, 127, 141, 156, 160, 169, 173, 327, 338]}, "(ζ, ζ, 0)": {"ζ = 0": [0, 0, 0, 52, 52, 71, 71, 74, 81, 117, 117, 117, 121, 124, 124, 157, 157, 165, 203, 330, 335], "ζ = 1/6*": [28, 35, 45, 62, 65, 73, 75, 91, 98, 106, 110, 118, 120, 125, 126, 158, 158, 166, 191, 328, 331], "ζ = 1/4*": [39, 43, 45, 60, 66, 83, 88, 93, 95, 103, 117, 117, 121, 132, 133, 154, 157, 166, 177, 329, 329], "ζ = 1/3*": [44, 45, 48, 61, 64, 84, 87, 90, 103, 103, 119, 120, 120, 129, 142, 154, 155, 167, 168, 328, 332], "ζ = 1/2": [42, 43, 54, 59, 69, 72, 89, 90, 96, 103, 110, 118, 118, 127, 141, 156, 160, 169, 173, 327, 338]}, "(0, 0, ζ)": {"ζ = 0": [0, 0, 0, 52, 52, 71, 71, 79, 81, 117, 117, 117, 124, 124, 132, 157, 157, 165, 165, 335, 365], "ζ = 3/8*": [7, 7, 19, 49, 49, 73, 73, 79, 81, 117, 118, 118, 124, 124, 130, 157, 157, 166, 166, 335, 365], "ζ = 3/4*": [14, 14, 36, 43, 43, 75, 75, 79, 81, 117, 118, 118, 123, 123, 126, 157, 157, 166, 166, 336, 364], "ζ = 9/8*": [21, 21, 36, 36, 48, 78, 78, 80, 81, 117, 119, 119, 120, 123, 123, 157, 157, 166, 166, 338, 363], "ζ = 3/2": [26, 26, 30, 30, 52, 78, 78, 81, 81, 117, 118, 119, 119, 122, 122, 156, 156, 167, 167, 339, 362]}}, "density_of_states": {"bin_width_cm-1": 20, "percent_of_modes": [0, 5, 12, 12, 13, 16, 12, 10, 9, 1, 0, 0, 0, 0, 0, 0, 8, 1, 0]}, "mean_frequency_cm-1": 125, "mean_frequency_by_element_cm-1": {"K": 103, "Hg": 69, "P": 197}, "debye_temperature_of_the_mean_frequency_K": 240, "widest_gap_cm-1": 124, "branch_groups": [{"branches": 15, "range_cm-1": [0, 143], "kinetic_energy_percent": {"K": 72, "Hg": 19}}, {"branches": 4, "range_cm-1": [153, 203], "kinetic_energy_percent": {"P": 70, "K": 30}}, {"branches": 2, "range_cm-1": [327, 365], "kinetic_energy_percent": {"P": 90}}], "zero_point_energy_meV_per_atom": 23.3, "vibrational_free_energy_meV_per_atom": {"50 K": 22, "100 K": 15, "200 K": -12, "298 K": -51, "600 K": -213, "1000 K": -489}, "vibrational_entropy_J_per_K_mol_atoms": {"50 K": 7.5, "100 K": 18.4, "200 K": 33.1, "298 K": 42.5, "600 K": 59.5, "1000 K": 72.2}, "isochoric_heat_capacity_J_per_K_mol_atoms": {"50 K": 11.8, "100 K": 19.0, "200 K": 22.9, "298 K": 24.0, "600 K": 24.7, "1000 K": 24.8}, "isochoric_specific_heat_at_298_K_J_per_g_K": 0.4, "mean_on_site_force_constant_N_per_m": {"K": 27, "Hg": 119, "P": 88}, "rms_displacement_along_one_axis_at_298_K_Å": {"K": 0.171, "Hg": 0.14, "P": 0.144}, "rms_displacement_along_one_axis_at_0_K_Å": {"K": 0.069, "Hg": 0.042, "P": 0.062}, "rms_displacement_by_axis_at_298_K_Å": {"K": {"c": 0.191, "perpendicular to c": 0.16}, "Hg": {"c": 0.128, "perpendicular to c": 0.146}, "P": {"c": 0.129, "perpendicular to c": 0.151}}}, "measured": ["Measured: highest zone-centre phonon 341 cm⁻¹ (powder, far-infrared absorption)."], "structure": {"cell": {"a": 5.606, "c": 26.972}, "sites": [["K", "6c", 0, 0, 0.2072], ["K", "6c", 0, 0, 0.3893], ["Hg", "3a", 0, 0, 0], ["P", "6c", 0, 0, 0.0885]], "relaxed_in": "r²SCAN+rVV10", "starting_structure": "a measured one from the Crystallography Open Database"}, "ground_state": {"method": "r²SCAN+rVV10", "program": "dft", "energy_above_hull_meV_per_atom": 0, "magnetic_order": "none"}, "notes_on_the_results": {"notes": ["The zone's boundary is listed only where a wave doubles the cell. The softest mode there has 62% of its kinetic energy on Hg, 25% on K and 13% on P, and moves the atoms mostly perpendicular to c. Hg moves furthest."]}, "run_times": {"this_property": ["r²SCAN+rVV10 single point (7 atoms, 128 k-points): 12 s on 4 vCPUs (AMD EPYC).", "r²SCAN+rVV10 single point, 28 runs: from 8 s (7 atoms, 128 k-points) to 19 s (14 atoms, 64 k-points) on 16 vCPUs (AMD EPYC), summing to 6.2 min.", "r²SCAN DFPT permittivity and Born charges with their ground state (7 atoms, 108 k-points, further k-points of its own for the field's response): 17 s on 16 vCPUs (AMD EPYC).", "phonopy, phonon spectrum and thermal properties from given force constants (7 atoms): 3 s on 4 vCPUs (Intel Xeon).", "phonopy, phonon density of states from given force constants (7 atoms): 2 s on 4 vCPUs (Intel Xeon).", "phonopy, phonon dispersion from given force constants (7 atoms): 1 s on 4 vCPUs (Intel Xeon).", "Together these used 1.7 vCPU-hours."]}}